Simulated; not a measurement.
{"material": "amorphous Si₆₈H₂₀N₁₂ at 2.412 g/cm³", "nominal_atomic_percent": {"H": 20.0, "N": 12.0, "Si": 68.0}, "how_its_cells_were_made": "Learned potentials (NEPs) cooled 6 melts of about 116 atoms (starting temperature 2500 to 3000 K) at 5.4 to 26 K/ps, at the stated density. Of several coolings of each, the amorphous one of lowest energy was annealed by the learned potential PET-MAD. The amorphous ones were 6 from NEP89. VASP, in r²SCAN+rVV10 without spin, then relaxed each glass's atoms at 0 K. Springs hindered gas molecules from forming while it was hot. The density is an input. So fast a quench leaves far more dangling bonds than a real film has, and the composition may really crystallise or unmix.", "cell": "Number 3 of 6. One cell's values scatter about the glass's.", "atoms_in_the_cell": {"H": 24, "N": 14, "Si": 80}, "structure": {"method": "A learned potential's quench, last relaxed in r²SCAN+rVV10 by our DFT code.", "cubic_cell_side_angstrom": 11.931, "positions_angstrom": {"H": [[7.06, 9.75, 8.79], [3.03, 4.04, 10.35], [5.49, 6.28, 10.0], [0.42, 11.27, 8.69], [0.98, 1.35, 10.85], [6.77, 0.52, 4.19], [3.79, 3.55, 2.28], [3.18, 8.93, 8.03], [7.11, 6.61, 8.9], [1.7, 7.27, 7.22], [11.12, 4.55, 3.35], [0.78, 7.78, 2.12], [6.57, 8.38, 4.02], [3.87, 4.38, 6.55], [0.7, 3.37, 11.68], [5.32, 10.51, 4.29], [5.8, 7.75, 2.28], [8.96, 0.38, 4.55], [9.81, 9.41, 1.97], [1.05, 4.07, 1.98], [5.04, 2.15, 7.55], [8.07, 10.66, 2.97], [5.38, 8.04, 8.74], [2.49, 3.46, 0.58]], "N": [[7.59, 10.21, 5.52], [5.66, 0.17, 6.49], [0.25, 0.21, 4.15], [3.15, 5.04, 10.11], [0.27, 5.33, 10.01], [2.1, 7.43, 9.82], [10.51, 3.99, 1.13], [0.17, 1.72, 1.83], [1.93, 6.17, 0.46], [2.26, 2.05, 3.88], [9.38, 0.76, 2.07], [4.04, 6.44, 7.85], [6.47, 7.76, 6.58], [10.43, 1.79, 11.63]], "Si": [[5.15, 6.56, 6.48], [11.21, 3.53, 4.45], [2.87, 8.81, 3.91], [7.35, 8.51, 5.27], [5.35, 3.34, 8.49], [2.78, 7.52, 8.22], [8.2, 11.02, 11.43], [3.85, 1.91, 10.05], [3.59, 2.49, 0.37], [5.39, 0.39, 10.81], [11.29, 9.01, 11.54], [0.97, 8.77, 9.9], [7.73, 7.22, 7.69], [6.94, 5.12, 1.88], [4.5, 1.49, 5.83], [8.75, 2.31, 7.07], [1.75, 5.97, 10.66], [8.95, 3.42, 5.02], [10.25, 0.52, 6.9], [1.54, 3.79, 7.46], [4.63, 5.62, 11.0], [7.21, 0.6, 7.54], [10.81, 0.78, 1.07], [11.9, 10.69, 1.13], [9.32, 8.98, 8.14], [6.71, 2.93, 10.29], [0.15, 3.27, 1.1], [10.65, 5.65, 1.61], [8.41, 4.47, 10.41], [8.85, 6.46, 2.86], [5.42, 3.32, 4.75], [2.36, 10.66, 10.28], [4.45, 10.95, 7.34], [9.61, 4.3, 8.38], [9.26, 7.12, 5.05], [9.24, 11.51, 3.33], [0.96, 6.3, 1.93], [3.93, 6.81, 4.48], [3.27, 0.56, 4.05], [11.02, 11.86, 9.0], [3.34, 9.11, 1.59], [3.57, 4.75, 8.09], [9.36, 3.11, 0.17], [3.56, 6.9, 0.74], [2.16, 1.59, 6.82], [11.46, 7.15, 5.81], [5.57, 3.77, 0.22], [11.44, 10.67, 3.44], [3.26, 3.5, 3.68], [10.1, 6.97, 11.72], [8.89, 8.34, 1.48], [6.35, 11.29, 5.01], [2.1, 5.48, 3.96], [7.96, 1.71, 1.64], [0.39, 0.25, 5.91], [0.55, 8.83, 4.47], [2.91, 0.31, 8.65], [9.84, 10.16, 10.1], [11.57, 1.76, 10.31], [10.88, 6.39, 9.48], [7.77, 6.38, 11.7], [5.1, 6.44, 2.5], [6.28, 4.54, 6.54], [7.25, 8.82, 11.87], [3.75, 0.57, 1.71], [7.3, 3.23, 3.33], [0.89, 10.01, 6.46], [5.45, 9.81, 0.95], [2.99, 10.5, 5.52], [2.22, 10.98, 0.68], [4.58, 10.15, 10.72], [5.59, 9.49, 8.81], [6.03, 0.19, 1.11], [11.83, 3.82, 9.12], [0.58, 1.76, 3.49], [0.59, 5.01, 5.68], [7.45, 0.72, 9.83], [8.62, 10.79, 6.83], [8.56, 5.3, 6.47], [11.56, 8.37, 7.86]]}}, "density": {"method": "It's an input.", "g_per_cm3": 2.41}, "pressure": {"method": "The static pressure at that density, in r²SCAN+rVV10 by our DFT code.", "known_error": "It was within 1.5 GPa of VASP's in 19 films. It depends on the quench, and isn't a prediction of a deposited film's stress.", "gpa": 2.4}, "thermal_conductivity": {"method": "Calculated by the harmonic theory of Allen and Feldman, in r²SCAN+rVV10 without spin, by our plane-wave PAW DFT code. That relaxed the cell's atoms again at its volume, to 0.003 eV/Å, and found its force constants by perturbation theory, at 500 eV and the k-point (¼, ¼, ¼). They were interpolated to 4×4×4 wavevectors. The long-ranged forces of the Born charges are left out in this cell, where the filled and empty levels at that k-point, which may be a defect's, lie within 0.5 eV, and the levels there are smeared by 0.05 eV. A mode's diffusivity sums its couplings to the others by the heat flux, and we gave that sum's delta function a Gaussian's standard deviation of 1.2 meV, which is four spacings of the lower half of the modes. The modes have Bose–Einstein statistics, and the structure is frozen at every temperature. Anharmonicity, the long free paths of sound waves, any electrons' heat and a film's interfaces are left out.", "known_error": "It failed its check, and can read far too low. For 17 films of silicon nitride, silicon and carbon at room temperature, it gave a median 0.7 of the measured value, and 0.4 to 1.0 for eight in ten. It told them apart no better than one constant does. Hydrogenated silicon came out at a third of the measured value, and a bulk diamond-like carbon at under a tenth. Three carbon films read 0.8 to 1.5 at room temperature, and 0.4 to 0.9 at 100 K.", "cautions": ["Some of these results are doubtful; see the notes after them."], "at_300_k_w_per_m_k": 0.683, "along_x_y_and_z_at_300_k_w_per_m_k": [0.699, 0.713, 0.636], "by_temperature_w_per_m_k": {"100 K": 0.405, "150 K": 0.533, "200 K": 0.608, "250 K": 0.654, "300 K": 0.683, "400 K": 0.716, "500 K": 0.733, "600 K": 0.743}, "notes_on_the_results": {"cautions": ["In this cell, halving or doubling the Gaussian changes the value at 100 K by 15%."]}}, "run_times": ["r²SCAN+rVV10 relaxation, perturbation theory and Allen–Feldman sums in our DFT code (118 atoms): 1,454 s on 16 vCPUs (AMD EPYC)."]}